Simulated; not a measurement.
{"title": "HF replacing OH on (*O)₂Si(OH)₂, on amorphous SiO₂ with 4.1 OH per nm², at site 2", "sort": "exchange of an end group", "process": "chemical etching, by neutral molecules or atoms in a vacuum, with no ions, light or solvent", "equation": "(*O)₂Si(OH)₂ + HF(g) → (*O)₂SiF(OH) + H₂O(g)", "notation": "A star marks an atom that is bound to the rest of the solid, a dot a dangling bond, and (g) one molecule or atom in the gas.", "surface": "amorphous SiO₂ with 4.1 OH per nm². The values are those of this slab's site 2 alone, and a glass's other sites can differ widely, even with the same formula.", "molecules": ["HF, hydrogen fluoride"], "series": [{"series": "A molecule breaks one of a surface atom's bonds (the proton's relay: none; the surface: amorphous SiO₂ with 4.1 OH per nm²; the site: 2; the bond: to OH; the atom's end groups: (OH)₂; the atom's bonds to the solid: 2)", "what_changes": "the etchant", "here": "HF"}, {"series": "A molecule breaks one of a surface atom's bonds (the etchant: HF; the surface: amorphous SiO₂ with 4.1 OH per nm²; the site: 2; the bond: to OH; the atom's end groups: (OH)₂; the atom's bonds to the solid: 2)", "what_changes": "the proton's relay", "here": "none"}, {"series": "A molecule breaks one of a surface atom's bonds (the etchant: HF; the proton's relay: none; the surface: amorphous SiO₂ with 4.1 OH per nm²; the site: 2; the atom's bonds to the solid: 2; the kind of bond: an end group's)", "what_changes": "the atom's end groups", "here": "(OH)₂, bond to OH"}, {"series": "A molecule breaks one of a surface atom's bonds (the etchant: HF; the proton's relay: none; the atom's end groups: (OH)₂; the atom's bonds to the solid: 2; the kind of bond: an end group's)", "what_changes": "the surface and its site", "here": "amorphous SiO₂ with 4.1 OH per nm²; site 2; (*O)₂Si(OH)₂; bond to OH"}], "method": {"slab": "The slab was cut from a glass that the learned potential PET-MAD-S 1.6 quenched from the melt, and that r²SCAN+rVV10 relaxed to zero stress. Its lower part is held, and the cut bonds there are capped with H or OH. That potential chose which silanols to condense, and annealed the top, and r²SCAN+rVV10 then chose among several forms. For this record DFT relaxed all but the 34 held atoms of the slab's 101 (Si₂₉H₁₂O₆₀), in a periodic cell of 12.05 by 12.04 Å at 91° (1.45 nm²) that is 25 Å high.", "dft": "Plane-wave PAW DFT, with a cutoff of 570 eV (around which the plane waves fade out), the Γ point alone, Gaussian smearing of 0.01 eV and a dipole correction. Each gas is one molecule in a box, at the same cutoff. Structures were converged on r²SCAN+rVV10's own forces, to 0.03 eV/Å unless a doubt says otherwise, by our optimiser, in which a learned potential only chooses the next point. Each energy is then a single point with a search for lower electronic states, magnetic ones included. The values in HSE06-D3(BJ), rev-vdW-DF2, RPBE and ωB97M-V are such single points on r²SCAN+rVV10's structures, and not those methods' own minima or saddles. RPBE has no dispersion term, so can put a state that dispersion binds, as it does a large adsorbed molecule, far too high.", "search": "Paths were searched with the potential PET-MAD (PET-MAD-S 1.6, learned from r²SCAN without spin), with D3(BJ) added. From 2 choices of reacting atoms it relaxed 230 poses with the bonds half made, tried to climb from 27 of them to saddles, and drove the bonds from 16 other starts, and found 29 paths, repeats included. 4 of the lowest paths were then tried in DFT. The record gives one that runs downhill from the gas if there is one, and otherwise the lowest, preferring those without side reactions. Each saddle has a negative curvature in DFT, and was followed down on both sides. A lower path, or another reaction altogether, may exist. Any barrier between the gas and the path's start wasn't searched for in DFT. Beside those counts, a second search from 40 new starts, with another learned potential, offered DFT one further path. The lowest product was also sought by a second search, from new starts. DFT also relaxed an adsorbed form that an earlier search had met on this surface, for this step or another. That gave the adsorbed complex.", "clusters": "A value “on a cluster” is the slab's in ωB97M-V, plus the named method's less ωB97M-V's on H5FO4Si, which is cut from each structure around the reacting atoms, with H on its 2 cut bonds. A gas is its own cluster. Those runs are the DFT code's, all-electron and scalar-relativistic, with the functionals in x2c-TZVPPall with added diffuse functions, and with no counterpoise correction. CCSD(T) is on restricted Hartree–Fock orbitals, with a frozen core and frozen natural orbitals, in x2c-TZVPPall, and MP2 adds the step to x2c-QZVPPall with diffuse functions, without extrapolating. Whatever the cluster leaves out, such as most of a molecule's binding by dispersion, stays the hybrid's. As a test of the cut, the change from r²SCAN+rVV10 to ωB97M-V in the barrier differs by 0.07 eV between cluster and slab, or 7% of that value. The lowest product has a cluster of its own, around its reacting atoms and any other changed bonds, which is cut from the surface before the step too. No test of that cut is given.", "zero_point_terms": "They are harmonic, from the vibrations of 9 atoms at and around the reacting bonds, with all the others held.", "warnings": "The optimiser's points go through the program's interface for dynamics, which can warn of a trajectory's energy whenever the search jumps to an unrelated structure. A real change of electronic state at a given structure shows against its single point, and is then listed as a doubt."}, "known_errors": ["Where 17 saddles from the same search were set against experiments, mostly for small molecules on silicon and metals, r²SCAN+rVV10's energy from the gas was off by 0.38 eV on average (70% of their mean size), and too low in 16. Against seven measured activation energies of eliminations from silanes, halodisilanes and germanes in the gas, r²SCAN+rVV10 with zero-point terms was off by 0.18 eV on average (8%), and missed our mark on the changes between like reactions (0.28 eV off, or about 100% of their mean size). On those molecules ωB97M-V (7%) and CCSD(T) (5%) met our marks. The highest step of one atom's removal didn't predict the measured activation energies of eight whole etches of Si and SiO₂, and missed our mark. Three of those, all by halogens or their atoms, had a stage for which no path to a stable product was found, and the other five were off by 0.8 eV on average (about 80%).", "In a random 44 steps with a whole barrier, a harder search from another seed moved that by a mean 0.04 eV (3%), and lowered no highest saddle by over 0.05 eV, but in two it found only a barrier 0.3 or 0.5 eV (5 or 48%) higher. Of eight with a partial or stray path, it lowered one by 1.05 eV (75% of those barriers' mean). Of 11 with no barrier, it gave a saddle in one. ", "Energies are electronic ones, extrapolated to no smearing, with no zero-point, thermal or entropy terms and no spin–orbit coupling. They hold for this slab and coverage, and the slab's size wasn't varied for this case."], "doubts": ["This is one patch of 1.5 nm² of one glass, whose sites differ from each other and from other patches'. It has strained small rings, and hollows about 5 Å deep."], "reacting_bonds": {"mechanism_searched": "The reacting Si atom gains F, and the O atom from which it parts gains H.", "site_and_mechanism": "directly", "bonds_to_form": ["Si72–F102", "O94–H103"], "bonds_to_break": ["F102–H103", "Si72–O94"]}, "outcome": "One saddle was found on the path.", "values": [{"quantity": "barrier", "definition": "The energy of the saddle less that of the adsorbed complex. The path itself starts 0.16 eV above the latter, and no barrier between those two was calculated.", "eV": {"r²SCAN+rVV10": 0.99, "CCSD(T) on a cluster": 1.17, "HSE06-D3(BJ)": 1.11, "rev-vdW-DF2": 0.99, "RPBE": 1.12, "ωB97M-V": 1.05}, "agreement": "The slab's 4 methods with dispersion span 0.12 eV, or 12% of r²SCAN+rVV10's value.", "zero_point_term_to_add_eV": {"r²SCAN+rVV10": -0.05}}, {"quantity": "saddle's energy from the gas", "definition": "The energy of the saddle less that of the reactants apart. It's negative where the saddle lies below the gas's level.", "eV": {"r²SCAN+rVV10": 0.21, "CCSD(T) on a cluster": 0.49, "HSE06-D3(BJ)": 0.37, "rev-vdW-DF2": 0.25, "RPBE": 0.65, "ωB97M-V": 0.35}, "agreement": "The slab's 4 methods with dispersion agree on the sign, and span 0.16 eV, or 76% of r²SCAN+rVV10's value. RPBE, without dispersion, has the same sign as r²SCAN+rVV10.", "zero_point_term_to_add_eV": {"r²SCAN+rVV10": 0.03}}, {"quantity": "reverse barrier", "definition": "The energy of the saddle less that of the path's end.", "eV": {"r²SCAN+rVV10": 0.65, "CCSD(T) on a cluster": 0.86, "HSE06-D3(BJ)": 0.62, "rev-vdW-DF2": 0.48, "RPBE": 0.44, "ωB97M-V": 0.75}, "agreement": "The slab's 4 methods with dispersion span 0.27 eV, or 42% of r²SCAN+rVV10's value.", "zero_point_term_to_add_eV": {"r²SCAN+rVV10": -0.06}}, {"quantity": "adsorption energy", "definition": "The energy of the adsorbed complex less that of the reactants apart. It's negative where the gas binds, before it reacts. Only places near the reacting sites were searched.", "eV": {"r²SCAN+rVV10": -0.78, "CCSD(T) on a cluster": -0.69, "HSE06-D3(BJ)": -0.74, "rev-vdW-DF2": -0.74, "RPBE": -0.47, "ωB97M-V": -0.7}, "agreement": "The slab's 4 methods with dispersion agree on the sign, and span 0.08 eV, or 10% of r²SCAN+rVV10's value. RPBE, without dispersion, has the same sign as r²SCAN+rVV10.", "zero_point_term_to_add_eV": {"r²SCAN+rVV10": 0.08}}, {"quantity": "reaction energy", "definition": "The energy of the products apart less that of the reactants apart. It's negative where the step releases energy. The surface after was relaxed from this path's end, and may not be in its lowest form.", "eV": {"r²SCAN+rVV10": -0.25, "CCSD(T) on a cluster": -0.24, "HSE06-D3(BJ)": -0.19, "rev-vdW-DF2": -0.19, "RPBE": -0.26, "ωB97M-V": -0.23}, "agreement": "The slab's 4 methods with dispersion agree on the sign, and span 0.06 eV, or 24% of r²SCAN+rVV10's value. RPBE, without dispersion, has the same sign as r²SCAN+rVV10.", "zero_point_term_to_add_eV": {"r²SCAN+rVV10": 0.0}}, {"quantity": "reaction energy to the lowest product found", "definition": "The same equation's energy, to the lowest product of a separate search over sites and conformers, which a learned potential proposed and DFT relaxed. No path to that product was calculated. This case's series take this value. Its route or site: directly. In it Si72 is bonded to F102, O94, O70 and O60; F102 is bonded to Si72.", "eV": {"r²SCAN+rVV10": -0.31, "CCSD(T) on a cluster": -0.3, "HSE06-D3(BJ)": -0.27, "rev-vdW-DF2": -0.27, "RPBE": -0.41, "ωB97M-V": -0.29}, "agreement": "The slab's 4 methods with dispersion agree on the sign, and span 0.04 eV, or 13% of r²SCAN+rVV10's value. RPBE, without dispersion, has the same sign as r²SCAN+rVV10."}, {"quantity": "reaction energy before anything leaves", "definition": "The energy of the path's end less that of the reactants apart. In r²SCAN+rVV10 the path's end lies 0.40 eV above the lowest adsorbed product found.", "eV": {"r²SCAN+rVV10": -0.44, "CCSD(T) on a cluster": -0.38, "HSE06-D3(BJ)": -0.25, "rev-vdW-DF2": -0.23, "RPBE": 0.21, "ωB97M-V": -0.4}, "agreement": "The slab's 4 methods with dispersion agree on the sign, and span 0.21 eV, or 48% of r²SCAN+rVV10's value. RPBE, without dispersion, has the opposite sign to r²SCAN+rVV10.", "zero_point_term_to_add_eV": {"r²SCAN+rVV10": 0.09}}, {"quantity": "desorption energy of what leaves", "definition": "The energy of the products apart less that of the path's end. It includes the surface's relaxation afterwards, and no barrier to it was searched for. In r²SCAN+rVV10 the path's end lies 0.40 eV above the lowest adsorbed product found.", "eV": {"r²SCAN+rVV10": 0.19, "CCSD(T) on a cluster": 0.14, "HSE06-D3(BJ)": 0.06, "rev-vdW-DF2": 0.04, "RPBE": -0.47, "ωB97M-V": 0.16}, "agreement": "The slab's 4 methods with dispersion agree on the sign, and span 0.15 eV, or 79% of r²SCAN+rVV10's value. RPBE, without dispersion, has the opposite sign to r²SCAN+rVV10.", "zero_point_term_to_add_eV": {"r²SCAN+rVV10": -0.09}}, {"quantity": "reaction energy to the lowest adsorbed product found", "definition": "The energy of a lower form of the path's end less that of the reactants apart. DFT had met it in this case's searches, and relaxed it again, but no path to it is given. The atoms that are to leave lie up to 4.4 Å from their places at the path's end, and the others up to 1.4 Å. No bond's length differs by over 15%.", "eV": {"r²SCAN+rVV10": -0.84, "HSE06-D3(BJ)": -0.75, "rev-vdW-DF2": -0.73, "RPBE": -0.54, "ωB97M-V": -0.79}, "agreement": "The slab's 4 methods with dispersion agree on the sign, and span 0.11 eV, or 13% of r²SCAN+rVV10's value. RPBE, without dispersion, has the same sign as r²SCAN+rVV10.", "zero_point_term_to_add_eV": {"r²SCAN+rVV10": 0.09}}, {"quantity": "desorption energy from the lowest adsorbed product found", "definition": "The energy of the products apart less that of this adsorbed product. It includes the surface's relaxation afterwards, and no barrier to it was searched for. It ends at the path's own surface after the step.", "eV": {"r²SCAN+rVV10": 0.59, "HSE06-D3(BJ)": 0.56, "rev-vdW-DF2": 0.54, "RPBE": 0.28, "ωB97M-V": 0.56}, "agreement": "The slab's 4 methods with dispersion agree on the sign, and span 0.05 eV, or 8% of r²SCAN+rVV10's value. RPBE, without dispersion, has the same sign as r²SCAN+rVV10.", "zero_point_term_to_add_eV": {"r²SCAN+rVV10": -0.08}}], "rate_constants": {"about": "log₁₀ of rates in s⁻¹ over one saddle at one site, by harmonic transition-state theory. Each takes its method's energies, and r²SCAN+rVV10's quantum vibrations of the atoms that the zero-point terms cover, with those under 50 cm⁻¹ raised to that. The spread is that of the methods with dispersion. It isn't the whole error, since tunnelling, other paths, anharmonic motion and the other atoms' entropy are left out. None is given where a barrier is too low for the theory, or from a molecule that the method binds by under 3kT. They haven't been checked against measurements, and aren't rates of growth or etching.", "tables": [{"of": "From the gas over the saddle. It's for a free site and an ideal gas at 1 Torr, and holds while adsorbed molecules mostly desorb again. None is given where they would mostly fill the site.", "rates": [{"celsius": 250, "log10_per_second": {"r²SCAN+rVV10": 0.1, "CCSD(T) on a cluster": -2.5, "HSE06-D3(BJ)": -1.4, "rev-vdW-DF2": -0.2, "RPBE": -4.1, "ωB97M-V": -1.2}, "spread_in_decades": 2.6}, {"celsius": 600, "log10_per_second": {"r²SCAN+rVV10": 1.0, "CCSD(T) on a cluster": -0.6, "HSE06-D3(BJ)": 0.1, "rev-vdW-DF2": 0.8, "RPBE": -1.6, "ωB97M-V": 0.2}, "spread_in_decades": 1.6}]}, {"of": "From the adsorbed complex over the saddle. The molecule can desorb instead, so this doesn't rank gases by how readily they react.", "rates": [{"celsius": 25, "log10_per_second": {"r²SCAN+rVV10": -3.8, "CCSD(T) on a cluster": -7.0, "HSE06-D3(BJ)": -5.9, "rev-vdW-DF2": -3.8, "RPBE": -6.0, "ωB97M-V": -4.9}, "spread_in_decades": 3.2}, {"celsius": 250, "log10_per_second": {"r²SCAN+rVV10": 3.0, "CCSD(T) on a cluster": 1.2, "HSE06-D3(BJ)": 1.8, "rev-vdW-DF2": 3.0, "RPBE": 1.8, "ωB97M-V": 2.4}, "spread_in_decades": 1.8}, {"celsius": 600, "log10_per_second": {"r²SCAN+rVV10": 6.6, "CCSD(T) on a cluster": 5.5, "HSE06-D3(BJ)": 5.9, "rev-vdW-DF2": 6.6, "RPBE": 5.9, "ωB97M-V": 6.3}, "spread_in_decades": 1.1}]}, {"of": "Backwards from the path's end over the saddle. The molecule can desorb instead, so this doesn't rank gases by how readily they react.", "rates": [{"celsius": 25, "log10_per_second": {"r²SCAN+rVV10": 1.9, "CCSD(T) on a cluster": null, "HSE06-D3(BJ)": null, "rev-vdW-DF2": null, "RPBE": null, "ωB97M-V": null}}]}]}, "notes": ["Where two minima follow each other on the path, the saddle between them wasn't located. They can differ in conformation or in bonding.", "Si72–O94 parted between intermediate 1 and the path's end, along a rough scan that rose by 0.04 eV at most and stayed below the highest saddle."], "states": {"about": "All of these are r²SCAN+rVV10's, unless a key names another method. An atom's number is its place in the cell, and a bonded neighbour is any atom within about 1.3 times the sum of the covalent radii, which at a saddle can be a mere contact. Energies count from the surface before the step, with any arriving gas far away. An imaginary wavenumber is from DFT's curvature along a direction that the optimiser's model gave, so its size is a lower limit. Stiff vibrations are the harmonic ones above 1300 cm⁻¹, of the atoms around the reacting bonds alone. A slab's gap and edges are those of the whole thin slab at its k-points, surface states and underside included, so they aren't the material's own. Where a molecule has no bound empty level, its LUMO is a state of its box. The dipole is the whole cell's, and is positive where its positive end is on top.", "in_order": [{"state": "the surface before the step", "is": "a minimum", "lengths_Å": {"Si72–O94": 1.6}, "stiff_vibrations_per_cm": [3634, 3650], "bonded_neighbours_Å": {"Si72": "O94 1.60, O96 1.63, O70 1.64, O60 1.64", "O94": "H95 0.97, Si72 1.60"}, "bader_charges_e": {"Si72": 3.34, "O94": -1.48}, "gap_eV": {"r²SCAN+rVV10": 6.22, "HSE06-D3(BJ)": 7.34}, "band_edges_from_the_vacuum_eV": {"r²SCAN+rVV10": {"highest_filled": -8.15, "lowest_empty": -1.93}, "HSE06-D3(BJ)": {"highest_filled": -9.09, "lowest_empty": -1.75}}, "dipole_e_Å": -0.49}, {"state": "the arriving gas", "is": "a molecule of HF", "lengths_Å": {"F102–H103": 0.92}, "stiff_vibrations_per_cm": [4095], "bonded_neighbours_Å": {"F102": "H103 0.92", "H103": "F102 0.92"}, "bader_charges_e": {"F102": -0.72, "H103": 0.72}, "homo_lumo_gap_eV": {"r²SCAN+rVV10": 9.73, "HSE06-D3(BJ)": 10.74}}, {"state": "the adsorbed complex", "is": "a minimum off the path, the lowest that was found with the gas whole, which may lie at another site", "energy_eV": -0.78, "lengths_Å": {"F102–H103": 0.97, "H103–O100": 1.54, "F102–H93": 1.74}, "stiff_vibrations_per_cm": [3132, 3483, 3669], "bonded_neighbours_Å": {"H93": "O92 0.97", "O100": "H101 0.98, Si79 1.64", "F102": "H103 0.97", "H103": "F102 0.97"}, "bader_charges_e": {"H93": 0.66, "O100": -1.47, "F102": -0.78, "H103": 0.74, "sum over the atoms from the gas": -0.04}, "gap_eV": {"r²SCAN+rVV10": 6.37, "HSE06-D3(BJ)": 7.52}, "dipole_e_Å": -0.45}, {"state": "the path's start", "is": "a minimum", "energy_eV": -0.62, "lengths_Å": {"Si72–F102": 3.48, "O94–H103": 1.6, "F102–H103": 0.96, "Si72–O94": 1.64}}, {"state": "the saddle", "is": "a saddle", "energy_eV": 0.21, "lengths_Å": {"Si72–F102": 2.11, "O94–H103": 1.11, "F102–H103": 1.28, "Si72–O94": 1.74}, "angles_deg": {"H103–F102–Si72": 69, "O94–Si72–F102": 68, "F102–H103–O94": 133, "Si72–O94–H103": 89}, "imaginary_wavenumber_per_cm": 556, "stiff_vibrations_per_cm": [2151, 3422, 3451], "bonded_neighbours_Å": {"Si72": "O96 1.62, O60 1.63, O70 1.65, O94 1.74, F102 2.11", "O94": "H95 0.98, H103 1.11, Si72 1.74", "F102": "Si72 2.11", "H103": "O94 1.11"}, "bader_charges_e": {"Si72": 3.34, "O94": -1.41, "F102": -0.8, "H103": 0.69}, "gap_eV": {"r²SCAN+rVV10": 6.16, "HSE06-D3(BJ)": 7.31}, "dipole_e_Å": -0.53}, {"state": "intermediate 1", "is": "a minimum", "energy_eV": -0.39, "lengths_Å": {"Si72–F102": 1.63, "O94–H103": 0.96, "F102–H103": 2.28, "Si72–O94": 2.1}}, {"state": "the path's end", "is": "a minimum", "energy_eV": -0.44, "lengths_Å": {"Si72–F102": 1.59, "O94–H103": 0.96, "F102–H103": 2.41, "Si72–O94": 2.78}, "stiff_vibrations_per_cm": [1661, 3628, 3664, 3877], "bonded_neighbours_Å": {"Si72": "F102 1.59, O60 1.61, O70 1.62, O96 1.64", "O94": "H103 0.96, H95 0.97", "F102": "Si72 1.59", "H103": "O94 0.96"}, "bader_charges_e": {"Si72": 3.36, "O94": -1.2, "F102": -0.87, "H103": 0.57}, "gap_eV": {"r²SCAN+rVV10": 5.62, "HSE06-D3(BJ)": 6.81}, "dipole_e_Å": -0.46}, {"state": "the surface after the step", "is": "a minimum", "lengths_Å": {"Si72–F102": 1.58}, "stiff_vibrations_per_cm": [3401], "bonded_neighbours_Å": {"Si72": "F102 1.58, O96 1.61, O60 1.62, O70 1.62", "F102": "Si72 1.58"}, "bader_charges_e": {"Si72": 3.36, "F102": -0.87}, "gap_eV": {"r²SCAN+rVV10": 6.45, "HSE06-D3(BJ)": 7.58}, "band_edges_from_the_vacuum_eV": {"r²SCAN+rVV10": {"highest_filled": -8.23, "lowest_empty": -1.78}, "HSE06-D3(BJ)": {"highest_filled": -9.17, "lowest_empty": -1.59}}, "dipole_e_Å": -0.39}, {"state": "the leaving gas", "is": "a molecule of H₂O", "lengths_Å": {"O94–H103": 0.96}, "stiff_vibrations_per_cm": [1642, 3812, 3913], "bonded_neighbours_Å": {"O94": "H103 0.96, H95 0.96", "H103": "O94 0.96"}, "bader_charges_e": {"O94": -1.14, "H103": 0.57}, "homo_lumo_gap_eV": {"r²SCAN+rVV10": 7.22, "HSE06-D3(BJ)": 7.97}}]}, "structures": {"about": "Positions in Å of the reacting groups and the atoms that hold them, with the vacuum along +z. The minima and saddles are r²SCAN+rVV10's. The slab is periodic in its plane, so two bonded atoms may be printed a cell apart.", "the path's start": "O60 7.97 5.97 13.09; O70 9.69 7.08 14.76; Si72 8.38 6.13 14.65; O94 7.12 6.76 15.49; H95 6.85 7.67 15.31; O96 8.81 4.73 15.32; F102 5.60 4.90 16.33; H103 6.09 5.68 16.06", "the saddle": "O60 7.95 6.00 13.13; O70 9.65 7.09 14.74; Si72 8.27 6.20 14.72; O94 7.25 7.39 15.47; H95 7.17 8.33 15.19; O96 8.78 4.93 15.59; F102 6.34 5.43 15.13; H103 6.40 6.68 15.42", "the path's end": "O60 7.99 5.93 13.07; O70 9.72 6.78 14.94; Si72 8.62 5.66 14.53; O94 7.15 7.82 15.47; H95 7.04 8.77 15.30; O96 9.47 4.26 14.56; F102 7.45 5.38 15.58; H103 6.28 7.48 15.68"}, "run_times": ["search for the step's paths with the learned potential PET-MAD and D3(BJ) (103 atoms): 5,526 s on 16 vCPUs (AMD EPYC).", "starts for a second search with the learned potential PET-MAD and D3(BJ) (103 atoms): 467 s on 8 vCPUs (AMD EPYC).", "searches for saddles and their ends with a learned potential, and not DFT (103 atoms): 40 s on one shared H100.", "single points on a second search's paths with the learned potential PET-MAD and D3(BJ) (103 atoms): 142 s on 4 vCPUs (AMD EPYC).", "r²SCAN+rVV10 relaxation, with the learned potential PET-MAD choosing the steps, 13 runs (100 to 103 atoms): 31 to 171 s each on 16 vCPUs (AMD EPYC, Intel Xeon, Intel Xeon 6975P-C).", "r²SCAN+rVV10 single point, with a search for lower electronic states, 17 runs (100 to 103 atoms): 43 to 117 s each on 16 vCPUs (AMD EPYC, AMD EPYC 9755, Intel Xeon, Intel Xeon 6975P-C).", "r²SCAN+rVV10 relaxation of a molecule in the DFT code, with the learned potential PET-MAD choosing the steps, 2 runs (2 to 3 atoms): 11 to 23 s each on 8 vCPUs (AMD EPYC).", "r²SCAN+rVV10 single point of a molecule in the DFT code, with a search for lower electronic states, 2 runs (2 to 3 atoms): 17 to 24 s each on 8 vCPUs (AMD EPYC).", "r²SCAN+rVV10 search for saddles and their ends in the DFT code, with the learned potential PET-MAD choosing the steps (103 atoms): 1,669 s on 16 vCPUs (AMD EPYC).", "search for the lowest product with the learned potential PET-MAD and D3(BJ) (103 atoms): 754 s on 16 vCPUs (AMD EPYC).", "first guesses at the step's saddles with the learned potential PET-MAD and D3(BJ) (103 atoms): 278 s on 16 vCPUs (Intel Xeon).", "relaxations with a learned potential, and not DFT (100 atoms): 14 s on one shared H100.", "checks of the proposed structures with the learned potential PET-MAD and D3(BJ) (103 atoms): 99 s on 8 vCPUs (Intel Xeon).", "rev-vdW-DF2 single point, with a search for lower electronic states, 3 runs (100 to 103 atoms): 38 to 66 s each on 16 vCPUs (AMD EPYC, Intel Xeon, Intel Xeon 6975P-C).", "RPBE single point, with a search for lower electronic states, 3 runs (100 to 103 atoms): 25 to 33 s each on 16 vCPUs (AMD EPYC, Intel Xeon 6975P-C).", "HSE06-D3(BJ) single point, with a search for lower electronic states, 2 runs (100 to 101 atoms): 146 to 164 s each on 16 vCPUs (AMD EPYC).", "ωB97M-V single point, with a search for lower electronic states, 2 runs (100 to 101 atoms): 512 to 1,267 s each on 16 vCPUs (AMD EPYC, Intel Xeon).", "rev-vdW-DF2 single point of a molecule in the DFT code, with a search for lower electronic states, 2 runs (2 to 3 atoms): 9 to 34 s each on 8 vCPUs (AMD EPYC, Intel Xeon).", "RPBE single point of a molecule in the DFT code, with a search for lower electronic states, 2 runs (2 to 3 atoms): 6 to 10 s each on 8 vCPUs (AMD EPYC, Intel Xeon).", "HSE06-D3(BJ) single point of a molecule in the DFT code, with a search for lower electronic states, 2 runs (2 to 3 atoms): 12 to 42 s each on 8 vCPUs (AMD EPYC, Intel Xeon).", "ωB97M-V single point of a molecule in the DFT code, with a search for lower electronic states, 2 runs (2 to 3 atoms): 30 to 51 s each on 8 vCPUs (AMD EPYC, Intel Xeon).", "rev-vdW-DF2 single points on 4 structures in the DFT code, with a search for lower electronic states (103 atoms): 220 s on 16 vCPUs (Intel Xeon).", "RPBE single points on 4 structures in the DFT code, with a search for lower electronic states (103 atoms): 140 s on 16 vCPUs (AMD EPYC).", "HSE06-D3(BJ) single points on 4 structures in the DFT code, with a search for lower electronic states (103 atoms): 53 s on one H100.", "ωB97M-V single points on 4 structures in the DFT code, with a search for lower electronic states (103 atoms): 95 s on one H100.", "r²SCAN+rVV10 force constants by finite differences in the DFT code, 6 runs (100 to 103 atoms): 332 to 619 s each on 16 vCPUs (AMD EPYC, Intel Xeon, Intel Xeon 6975P-C).", "r²SCAN+rVV10 force constants by finite differences in the DFT code, 2 runs (2 to 3 atoms): 25 to 120 s each on 8 vCPUs (AMD EPYC, Intel Xeon).", "HSE06-D3(BJ) single point, with a search for lower electronic states (103 atoms): 24 s on one H100.", "ωB97M-V single point, with a search for lower electronic states (103 atoms): 36 s on one H100.", "single points of a molecule or a capped cluster in HSE06-D3(BJ), ωB97M-V, r²SCAN+rVV10, in a triple-zeta basis, in the DFT code, 8 runs (2 to 11 atoms): 3 to 9 s each on 8 vCPUs (AMD EPYC, AMD EPYC 9755, Intel Xeon).", "CCSD(T) of a molecule or a capped cluster in a triple-zeta basis, with MP2 in a quadruple-zeta one, in the DFT code, 5 runs (2 to 9 atoms): 4 to 46 s each on 8 vCPUs (AMD EPYC, AMD EPYC 9755, Intel Xeon).", "CCSD(T) of a molecule or a capped cluster in a triple-zeta basis, with MP2 in a quadruple-zeta one, in the DFT code, 3 runs (11 atoms): 15 to 26 s each on 16 vCPUs (AMD EPYC)."]}